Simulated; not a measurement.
{"formula": "Rb6Co3Cl14", "space_group": "P1", "property": "orbital make-up of the electronic states", "method": {"name": "r²SCAN+U+rVV10 (U = 2.3 eV on Co), with Löwdin's projections of the states", "program": "our DFT code", "known_error": "In our tests on eleven compounds of Cr to Ni, VASP's U, which acts on other orbitals than our DFT code's, gave the d states 1 to 9 points more of the valence edge, in one made the lowest empty state another band's, and moved the d states' centre up by up to 0.4 eV and the anion's p down by up to 0.6 in the five where those were compared, while another choice of orbitals often changes a share by 10 to 60% of itself."}, "notes": ["Our DFT code projects the states on free atoms' orbitals, made orthogonal by Löwdin's method, and our own script averages over energy, so counts and shares are approximate.", "A shell's centre is the mean energy of the middle 80% of its filled states, over all its element's atoms, and its marks are the means around their 10% and 90% points. Its count includes its share of the bonds, so a formally empty shell has one too.", "Energies are from the valence-band top, and states are counted down to −12 eV, or −17 for Rb 4p and Cl 3p. A shell may have gaps between its marks, so its centre is a mean and needn't be a level. Weight in a distant band can pull a mark far out, and the centre too.", "The U lowers the filled states of the shell that it acts on and raises the empty ones, so these figures depend on its size.", "The shares of the highest filled and the lowest empty state are means over any states that are degenerate with them. Those within 0.3 eV can differ, since a flatter band nearby can outweigh that state.", "The rest of the states lies in shells that aren't named, such as most elements' outer s, or in no orbital, as between the atoms. Most metals' empty p shells aren't projected on, so their neighbours' counts and shares take in part of that weight.", "These states are calculated without spin–orbit coupling, which would split Rb 4p.", "The remaining notes are on the crystal's structure and ground state.", "In our tests on five chlorides and bromides, the gap in r²SCAN with a U was up to 1.5 eV too narrow.", "r²SCAN+U+rVV10 can choose the wrong magnetic order, or give one to a crystal that really has none.", "With a U, an order of the d orbitals can distort a crystal far more than it really does."], "caution": "The crystal's structure or ground state is in some doubt; see the notes after the results.", "structure": {"cell": {"a": 6.091, "b": 11.355, "c": 11.444, "alpha": 60.49, "beta": 89.45, "gamma": 89.57}, "sites": [["Rb", "1a", 0, 0, 0], ["Rb", "1a", 0.002, 0.484, 0.4109], ["Rb", "1a", 0.0118, 0.8932, 0.5122], ["Rb", "1a", 0.4586, 0.2648, 0.2721], ["Rb", "1a", 0.4619, 0.7576, 0.8718], ["Rb", "1a", 0.464, 0.3599, 0.7804], ["Co", "1a", 0.0294, 0.4606, 0.9767], ["Co", "1a", 0.5525, 0.7914, 0.3059], ["Co", "1a", 0.7221, 0.1262, 0.6412], ["Cl", "1a", 0.1417, 0.5973, 0.7593], ["Cl", "1a", 0.1434, 0.5444, 0.1113], ["Cl", "1a", 0.1469, 0.2428, 0.0551], ["Cl", "1a", 0.192, 0.7914, 0.301], ["Cl", "1a", 0.5023, 0.0531, 0.8446], ["Cl", "1a", 0.5021, 0.3254, 0.5167], ["Cl", "1a", 0.5034, 0.001, 0.5687], ["Cl", "1a", 0.6586, 0.459, 0.9781], ["Cl", "1a", 0.6613, 0.7133, 0.1762], ["Cl", "1a", 0.6621, 0.6658, 0.5123], ["Cl", "1a", 0.6685, 0.9954, 0.2408], ["Cl", "1a", 0.9414, 0.1969, 0.4394], ["Cl", "1a", 0.9418, 0.2527, 0.7115], ["Cl", "1a", 0.943, 0.9298, 0.7664]], "relaxed_in": "r²SCAN+U+rVV10 (U = 2.3 eV on Co)", "starting_structure": "a calculated one from the Alexandria database"}, "values": {"filled_shells": {"Rb 4p": {"electrons_per_atom": 6.0, "centre_eV": -8.9, "lower_mark_eV": -9.1, "upper_mark_eV": -8.7}, "Co 3d": {"electrons_per_atom": 7.0, "centre_eV": -4.21, "lower_mark_eV": -6.8, "upper_mark_eV": -0.9}, "Cl 3p": {"electrons_per_atom": 5.6, "centre_eV": -1.78, "lower_mark_eV": -3.6, "upper_mark_eV": -0.6}}, "shares_within_0.3_eV_of_the_valence_band_top_percent": {"Co 3d": 50, "Cl 3p": 49, "the rest": 1}, "shares_within_0.3_eV_of_the_conduction_band_bottom_percent": {"Co 3d": 75, "Cl 3p": 24, "the rest": 1}, "shares_of_the_highest_filled_state_percent": {"Co 3d": 50, "Cl 3p": 49, "the rest": 1}, "shares_of_the_lowest_empty_state_percent": {"Co 3d": 77, "Cl 3p": 22, "the rest": 1}, "other_spins_edge_below_the_valence_band_top_eV": 0.29, "other_spins_edge_above_the_conduction_band_bottom_eV": 3.43, "top_and_bottom_have_opposite_spins": true}, "ground_state": {"method": "r²SCAN+U+rVV10", "program": "our DFT code", "energy_above_hull_meV_per_atom": 57, "magnetic_order": "ferrimagnetic", "kind_of_order_is_decided_in_this_method": false}, "notes_on_the_results": {"notes": ["The highest energy at which Rb 4p holds most of the states is −8.61 eV, and the next band begins 1.60 eV above that.", "The remaining notes are on the crystal's structure and ground state.", "The crystal's relaxation began in space group P3 with 23 atoms in the primitive cell, and didn't keep that symmetry.", "The magnetic order is undecided, since the lowest states are too close to rank with confidence.", "The electrons with a U may settle in several states, and this is the lowest that a search found in this cell."]}, "run_times": {"this_property": ["Our DFT code, r²SCAN+U+rVV10 single point with density of states (23 atoms, 45 k-points, 324-point k-mesh for the density of states, spin-polarised): 11 min on 16 vCPUs (Intel Xeon)."]}}